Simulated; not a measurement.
{"formula": "Ti4NbRh5", "space_group": "P4/mmm", "property": "electric field gradients and quadrupole couplings", "method": {"name": "r²SCAN", "program": "dft", "known_error": "In our tests on 74 crystals, none a known magnet or with a U, 83 quadrupole couplings lay typically 10% from the measured ones, but small ones can be far off, and in four salts with nearly degenerate d orbitals Fe's Mössbauer splittings were mostly 1.6 to 3 times too large."}, "notes": ["The gradients are for atoms at rest. Vzz is the tensor's principal value of largest size. A coupling is the size of eQVzz/h, for the isotope's tabulated quadrupole moment Q (Stone, IAEA, INDC(NDS)-0833, 2021). A site's number counts its element's sites in the structure's order.", "The gradients are those of the magnetic state, whose order, uneven filling of the orbitals or slight distortion can give a site a gradient or an asymmetry that the structure's symmetry forbids. Where it makes a site's atoms differ, the largest is given. An NQR line leaves out the hyperfine field of that order, which would split it."], "caution": "Some of these results are doubtful; see the notes after them.", "values": {"sites": {"Ti1": {"Vzz_1e21_V_per_m2": 0.76, "asymmetry": 0.0, "isotope": "49Ti", "quadrupole_coupling_size_MHz": 4.53, "highest_NQR_line_MHz": 0.97}, "Ti2": {"Vzz_1e21_V_per_m2": -0.57, "asymmetry": 0.0, "isotope": "49Ti", "quadrupole_coupling_size_MHz": 3.4, "highest_NQR_line_MHz": 0.729}, "Nb": {"Vzz_1e21_V_per_m2": -2.13, "asymmetry": 0.0, "Vzz_axis": "along c", "isotope": "93Nb", "quadrupole_coupling_size_MHz": 16.5, "highest_NQR_line_MHz": 2.75}, "Rh1": {"Vzz_1e21_V_per_m2": 6.03, "asymmetry": 0.0}, "Rh2": {"Vzz_1e21_V_per_m2": -1.5, "asymmetry": 0.0}, "Rh3": {"Vzz_1e21_V_per_m2": 1.42, "asymmetry": 0.0}}}, "structure": {"cell": {"a": 2.936, "c": 17.322}, "sites": [["Ti", "2g", 0, 0, 0.2045], ["Ti", "2g", 0, 0, 0.4009], ["Nb", "1a", 0, 0, 0], ["Rh", "1d", 0.5, 0.5, 0.5], ["Rh", "2h", 0.5, 0.5, 0.1145], ["Rh", "2h", 0.5, 0.5, 0.2981]], "relaxed_in": "r²SCAN", "starting_structure": "a calculated one from the Alexandria database"}, "ground_state": {"method": "r²SCAN", "program": "dft", "energy_above_hull_meV_per_atom": 37, "magnetic_order": "antiferromagnetic"}, "notes_on_the_results": {"notes": ["By Löwdin's projections, Nb's d orbitals hold 4.23 electrons, and dxy + dx²−y² − (dxz + dyz)/2 − dz² is +0.14, with z along the axis of Vzz. These counts move charge from anions to cations, so they compare only between sites with like neighbours, and to about 0.03 electron. A positive imbalance makes Vzz more positive, but uneven p orbitals, which aren't counted, often outweigh it.", "At Ti1, Ti2, Rh1, Rh2 and Rh3, a coarser mesh of k-points may change the gradient by up to a quarter, or by 0.04 × 10²¹ V/m² where it is small.", "The remaining notes are on the crystal's structure and ground state.", "Only some starts reach its moments, and DFT often gives such a metal moments that the real one lacks, so this one's may not be real."]}, "run_times": {"this_property": ["r²SCAN single point with electric field gradients, 2 runs (20 atoms, spin-polarised): 77 s (288 k-points) and 2.4 min (648 k-points) on 16 vCPUs (AMD EPYC).", "r²SCAN single point (20 atoms, 288 k-points, spin-polarised): 92 s on 16 vCPUs (AMD EPYC).", "Together these used 83 vCPU-minutes."]}}